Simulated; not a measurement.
{"formula": "GaSiPS", "space_group": "P3m1", "property": "infrared spectrum", "method": {"name": "r²SCAN+rVV10, from the harmonic vibrations at Γ and the Born charges, with the response to a field in r²SCAN", "program": "dft", "known_error": "In our tests of r²SCAN on 200 measured infrared and Raman lines of 41 crystals, half of the frequencies were within 1.6% and nine in ten within 7%, soft ones worst, but no intensity was compared with a measurement."}, "notes": ["By symmetry, the optical modes are 3A1 + 3E, seen in both Raman and infrared spectra.", "Only a few kinds of bond are examined in naming a mode's motion, so it may also stretch others.", "The lines are at their harmonic, transverse frequencies. Stability away from Γ wasn't calculated. Intensities are areas, averaged over directions and for a mole of the formula as it's written. A relative one has the largest as 100. Brackets give the direction of the field that is absorbed. Only the main shares of the kinetic energy are given.", "The remaining notes are on the crystal's structure and ground state.", "The gap in r²SCAN+rVV10 is typically 20 to 30% too narrow, by our tests."], "structure": {"cell": {"a": 3.557, "c": 7.755}, "sites": [["Ga", "1a", 0, 0, 0], ["Si", "1a", 0, 0, 0.3084], ["P", "1b", "1/3", "2/3", 0.4357], ["S", "1c", "2/3", "1/3", 0.8618]], "relaxed_in": "r²SCAN+rVV10", "starting_structure": "a calculated one from the Alexandria database"}, "values": {"infrared_active_lines": 6, "strongest_line_cm-1": 299, "its_intensity_km_per_mol": 474, "total_intensity_km_per_mol": 871, "highest_polar_longitudinal_frequency_cm-1": 495, "lines": [{"frequency_cm-1": 93, "symmetry": "E (⊥ c)", "relative_intensity": 0, "raman_active": true, "kinetic_energy": "P 34%, Si 29%, Ga 27%"}, {"frequency_cm-1": 213, "symmetry": "A1 (∥ c)", "relative_intensity": 0, "raman_active": true, "kinetic_energy": "P 48%, S 24%"}, {"frequency_cm-1": 299, "symmetry": "E (⊥ c)", "relative_intensity": 100, "raman_active": true, "kinetic_energy": "S 70%, Ga 30%", "motion": "stretches Ga–S"}, {"frequency_cm-1": 343, "symmetry": "A1 (∥ c)", "relative_intensity": 11, "raman_active": true, "kinetic_energy": "S 55%, Ga 38%", "motion": "stretches Ga–S"}, {"frequency_cm-1": 476, "symmetry": "E (⊥ c)", "relative_intensity": 72, "raman_active": true, "kinetic_energy": "Si 53%, P 47%", "motion": "stretches Si–P"}, {"frequency_cm-1": 494, "symmetry": "A1 (∥ c)", "relative_intensity": 0, "raman_active": true, "kinetic_energy": "Si 68%, P 27%", "motion": "stretches Si–P"}]}, "ground_state": {"method": "r²SCAN+rVV10", "program": "dft", "energy_above_hull_meV_per_atom": 86, "magnetic_order": "none"}, "notes_on_the_results": {"notes": ["The Born charges, as means over directions and each element's atoms, are 1.92 for Ga, 1.17 for Si, −1.20 for P and −1.89 for S. A line's dipole needn't follow from the mean Born charges, since their principal values run from 1.10 to 2.34 for Ga, from 0.34 to 1.58 for Si, from −1.57 to −0.46 for P and from −2.34 to −0.98 for S."]}, "run_times": {"this_property": ["r²SCAN+rVV10 finite-difference Γ-point phonons with their ground state (4 atoms, 243 k-points): 22 s on 16 vCPUs (Intel Xeon).", "r²SCAN DFPT permittivity and Born charges with their ground state (4 atoms, 243 k-points, further k-points of its own for the field's response): 37 s on 4 vCPUs (Intel Xeon).", "Together these used 8.3 vCPU-minutes."]}}